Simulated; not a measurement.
{"formula": "Sr2GaGeN", "space_group": "P2_1/m", "property": "refractive index and optical absorption", "method": {"name": "r²SCAN by independent particles, moved to HSE06's gap, without excitons, local fields, phonons or spin–orbit coupling", "program": "dft", "known_error": "In our tests on 54 crystals with direct gaps over 1.2 eV, it missed the refractive index measured below the gap by 3% on average, while Abbe numbers were about a quarter too high, and absorption near the edge was often only half the measured."}, "notes": ["Coordinates of k are in the reciprocal axes of the conventional cell."], "caution": "Some of these results are doubtful; see the notes after them.", "structure": {"cell": {"a": 6.914, "b": 4.065, "c": 8.769, "beta": 108.61}, "sites": [["Sr", "2e", 0.1871, 0.25, 0.3778], ["Sr", "2e", 0.2017, 0.25, 0.9662], ["Ga", "2e", 0.5351, 0.25, 0.7531], ["Ge", "2e", 0.6748, 0.25, 0.2986], ["N", "2e", 0.8223, 0.25, 0.8292]], "relaxed_in": "r²SCAN", "starting_structure": "a calculated one from the Materials Project"}, "values": {"refractive_index_at_long_wavelengths": 3.29, "electronic_permittivity": 10.8, "refractive_index_at_589_nm": 3.11, "refractive_index_at_589_nm_by_polarisation": {"along b": 3.42, "at 13° from c": 2.77, "at 32° from a": 3.32}, "birefringence_at_long_wavelengths": 0.867, "birefringence_at_589_nm": 0.652, "abbe_number": null, "onset_of_direct_absorption_at_1_per_μm_eV": 1.37, "onset_above_band_gap_eV": 0.87, "onset_of_direct_absorption_at_10_per_μm_eV": 1.46, "direct_absorption_at_589_nm_per_μm": 30, "efficiency_of_an_ideal_solar_cell_0.5_μm_thick_by_direct_absorption_percent": 7.1}, "ground_state": {"method": "r²SCAN", "program": "dft", "energy_above_hull_meV_per_atom": 0, "magnetic_order": "none"}, "notes_on_the_results": {"notes": ["Every transition is moved up by 0.28 eV, which makes the least direct gap 1.18 eV, as in HSE06. The band gap in HSE06 is 0.50 eV, and without phonons nothing is absorbed between the two.", "The transition across r²SCAN's least direct gap, at a point near k = (0.06, 0, 0), is forbidden or nearly so: its Kane energy 2|p|²/m is under 0.01 eV. The first transition at that point whose mean Kane energy is 1 eV or more lies 0.40 eV higher.", "Some polarisation reaches 1 per μm at 1.36 eV, and at 1.47 eV all of them do, a spread of 0.11 eV.", "Up to 8 eV, the mean ε₂, smoothed, has peaks of 12 at 1.8 eV and 11 at 2.9 eV.", "Light of 589 nm lies above the direct gap, so the index there is the real part of a complex one, which we haven't tested and which can change fast with the wavelength. The mean index doesn't rise from 656 nm to 486, where it is 3.64 and 3.27, so it has no Abbe number.", "Sunlight (AM1.5G) offers 66.7 mA/cm² above the band gap of 0.50 eV, of which a film 500 nm thick on a mirror, with no reflection at its front, absorbs 34.3. With only the radiative loss of a perfect absorber with that gap, a film's efficiency would be 7.1%. That counts only direct absorption. With so indirect a gap a real film also absorbs with a phonon's help, as silicon does, and could be far more efficient.", "The onsets share the error of HSE06's gap. In our tests on 27 semiconductors to which it gave under 1 eV, HSE06 missed the measured gap by 0.2 eV on average.", "The remaining notes are on the crystal's structure and ground state.", "In r²SCAN, a gap as narrow as this crystal's is often half the real one, or less."]}, "run_times": {"this_property": ["HSE06 single point with band energies (10 atoms, 72 k-points, bands at 3 k-points): 82 s on 16 vCPUs (AMD EPYC).", "r²SCAN single point with independent-particle optics, 2 runs (10 atoms, 144 k-points): 18 s (1 k-point for the optics, 36 empty bands) and 7.5 min (64 empty bands) on 4 vCPUs (AMD EPYC).", "Together these used 53 vCPU-minutes."]}}